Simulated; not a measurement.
{"formula": "SrFe3Si2", "space_group": "P6_3/mmc", "property": "optical response and colour of a metal", "method": {"name": "r²SCAN", "program": "dft", "known_error": "In our tests on 21 metals, its reflectance near 633 nm missed the measured one by 4 percentage points in the median, but by 19 to 28 in copper, TiN and AuAl₂, and in an earlier test by 38 in VN."}, "notes": ["The spectrum is that of independent particles, without local fields or spin–orbit coupling. The free electrons' damping isn't calculated, but taken as 0.1 eV. The transitions between bands are smeared by 0.1 eV, and their lifetimes, which would smooth peaks and dips, are left out.", "A reflectance is a flat surface's at normal incidence, and the colour is that of its mirror reflection in daylight. They and ε are means over polarisations. The film is free-standing and has that mean ε, and the sunlight is AM1.5G. The sphere is far smaller than the wavelength, and a value for a range is a mean over photon energy.", "These are the figures of the magnetic order that is given, and can change much with that order. The plasma energy and colour can be far off if the moments are false.", "The lowest plasmon is taken as the first energy at which ε₁ rises through zero with an ε₂ under 2, or under 5 if that zero is sharp. The strongest peak of energy loss can lie far higher. Over 8 eV ε₁ often grazes zero, so the plasmon can be many eV wide, and another zero could have counted. Its energy hasn't been tested against measurement.", "The remaining notes are on the crystal's structure and ground state.", "r²SCAN puts the magnetic metals Cr, Fe and Co too low in energy beside many of their compounds, so one that has been made can seem unstable, most of all where that element is among its competing phases.", "r²SCAN can give a metal moments that are too large, or that the real one lacks, and can choose the wrong order."], "caution": "The crystal's structure or ground state is in some doubt; see the notes after the results.", "structure": {"cell": {"a": 3.996, "c": 14.609}, "sites": [["Sr", "2b", 0, 0, 0.25], ["Fe", "2a", 0, 0, 0], ["Fe", "4f", "1/3", "2/3", 0.0653], ["Si", "4f", "1/3", "2/3", 0.5943]], "relaxed_in": "r²SCAN", "starting_structure": "a calculated one from the Alexandria database"}, "values": {"unscreened_plasma_energy_of_free_electrons_eV": 4.39, "least_unscreened_plasma_energy_over_polarisations_eV": 1.28, "polarisation_of_plasmon_and_onset": "across c", "lowest_plasmon_eV": 15.47, "interband_onset_eV": null, "reflectance_percent": {"450 nm": 41, "550 nm": 46, "633 nm": 55, "650 nm": 57}, "permittivity_at_633_nm": {"ε1": -3.6, "ε2": 11}, "interband_ε2": {"0.5 eV": 41, "0.75 eV": 20, "1 eV": 17, "1.25 eV": 18, "1.5 eV": 19, "2 eV": 10, "3 eV": 9.4, "5 eV": 5.4}, "plasmonic_quality_−ε1/ε2_at_633_nm": 0.34, "colour_CIELAB": {"L*": 74, "a*": 5, "b*": 6, "C*": 8}, "sunlight_absorbed_by_an_opaque_piece_percent": 46, "daylight_through_a_10_nm_film_percent": 41, "width_of_hyperbolic_range_eV": 0.03, "absorption_of_a_small_sphere_in_water_um2_per_um3": {"400 to 700 nm": 22, "700 to 1350 nm": 5.8}, "mean_interband_ε2_from_800_to_2500_nm": 21}, "ground_state": {"method": "r²SCAN", "program": "dft", "energy_above_hull_meV_per_atom": 22, "magnetic_order": "ferromagnetic", "kind_of_order_is_decided_in_this_method": false}, "notes_on_the_results": {"notes": ["The free electrons' plasma energy is 4.39 eV (5.3 across c and 1.3 along c). The plasmon is given for light polarised across c, where the crystal conducts best. That polarisation's ε₁ first rises through zero at 3.30 eV, but with an ε₂ of 7.3 that is too damped to count as a plasmon. The lowest zero that is sharp, or has little loss, is the plasmon at 15.47 eV.", "For light polarised across c, the ε₂ of the transitions between bands is already over 1 at 0.3 eV, the lowest energy that is looked at, so no onset is given. A clear window, in which it stays under 1 just above the plasmon, is looked for only where the plasmon lies under 5 eV.", "At 633 nm, by axis, ε is −8.7 + 11i across c and 6.7 + 11i along c. Depending on the polarisation, it reflects 65% across c and 37% along c, a contrast of 27 points by the unrounded values.", "The absorption of a small sphere of it in water has no strong, clear peak between 0.5 and 5 eV, but rises to 61 μm² per μm³ by 5 eV. The sphere's plasmon needs ε₁ near −3.5 and a small ε₂.", "From 0.3 eV, the lowest energy that is looked at, to 3.29 eV, ε₁ is negative for one polarisation and positive for another, and that is the widest of several such stretches. But to count as hyperbolic it has to be larger in size than ε₂ in both, and no such range is 0.05 eV wide. Within that stretch it comes nearest at 0.88 eV, where ε is −27 + 26i across c and 11 + 11i along c.", "The remaining notes are on the crystal's structure and ground state.", "The magnetic order is undecided, since the lowest states are too close to rank with confidence."]}, "run_times": {"this_property": ["r²SCAN single point with independent-particle optics (12 atoms, 588 k-points, 177 bands, k·p interpolation between the k-points, spin-polarised): 1.7 min on 16 vCPUs (AMD EPYC)."]}}